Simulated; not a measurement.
{"property": "charge levels of a point defect", "host": "quartz-type GeO₂", "formula": "GeO2", "space_group": "P3_121", "defect": "F on a site of O", "symbol": "F_O", "method": "The defects' values and the gaps are calculated by DFT, and not measured. The main ones are the hybrid HSE06's, with PBE0's and r²SCAN's beside them where those were obtained. The program is the DFT code, a plane-wave PAW code, at 420 eV, with one mean-value k-point in each supercell. In every functional the cell is held at r²SCAN's lattice, and the host's sites and the distances between them are r²SCAN's. At each charge r²SCAN relaxed many starts in the small cell (sites, bonds made or broken, spins and random moves), and the best of those in the main cell. HSE06 then relaxed the best few at the charges that might be stable, with further starts where a carrier might settle on one atom. PBE0, whose gap is wider, relaxed HSE06's lowest states again. Charged cells have Kumagai and Oba's correction (Phys. Rev. B 89, 195205), by our own code, with the static permittivity. Band edges are the perfect crystal's in the same functional, a hybrid's from a coarse mesh plus r²SCAN's change to a fine one, and they aren't shifted to the measured gap. As a check of the size, r²SCAN's lowest structures were relaxed again in the large cell. There is no spin–orbit coupling, dispersion term or vibrational energy. Each run's spin is collinear and fixed. Open shells with no net spin were tried only on dangling bonds in a covalent crystal, or where some moments had turned over by themselves. Holes on separate anions were mostly tried only with parallel spins, so their net spin is undecided.", "known_error": "Against 60 measured levels of pairs, most of them in Si and none a deep one in an oxide, this method's HSE06 missed by 0.09 eV on average and by at most 0.42, so close levels or spins may be in the wrong order, and 14 of the 60 came out metastable or at or beyond a band's edge. Against 18 measured binding energies HSE06 missed by 0.21 eV on average and by at most 0.74, nearly always binding too strongly. Other functionals' values weren't checked against measurements. Levels in wide-gap oxides and nitrides are probably less sure, since they move with the share of exact exchange. The large cell moved about 95% of r²SCAN's levels and bindings by 0.09 eV or less, though it tends to move a layered host's further. Searching 61 defects again, with three times the random moves, found a lower state in HSE06 for 5 of them, by 0.2 to 0.5 eV, and at 7 of 183 stable charges.", "definitions": "Each charge has the lowest sites, shape and spin that were found for it, so a level may join states on unlike sites. Levels are thermodynamic. Stable charges, structures and unlabelled values are HSE06's. A level at or just beyond an edge is of a localised state, and may lie inside the real gap, above all where HSE06's is too narrow. Another functional's values are for the same charges, from its own valence band, and may lie outside its own gap. They're left out where no such state was obtained in it, or its lowest isn't counted. A state isn't counted if a carrier has over 30% of its weight spread on the far half of the atoms, so shallow, hydrogen-like levels are missing, and such a donor or acceptor shows as charged across the gap. Nor is one in which the host breaks down at an extreme charge, by joining its anions with more holes than the parts bring or by further atoms leaving their sites, though most that have a milder charge's shape do count, as do most pairs with v_O at +2. Such states weren't searched in full. A state's energy is its cell's less the perfect cell's, with its electrons exchanged at the valence band's top and no reservoir for its atoms. Its nearest atoms are in Å from its middle. An atom's moment is the spin in its share of the cell, which can be a neighbour's dangling bond's. A small v is a vacancy.", "band_gap_eV": {"HSE06": 5.47, "PBE0": 6.21, "r2SCAN": 4.22}, "stable_charges_in_HSE06": [1, -1], "charge_transition_levels": [{"transition": "(+1/-1)", "above_valence_band_eV": {"HSE06": 4.24, "PBE0": 4.64, "r2SCAN": 3.3, "r2SCAN_in_the_large_cell": 3.29}, "below_conduction_band_in_HSE06_eV": 1.22}], "levels_of_metastable_charges_between": [{"transition": "(+1/0)", "above_valence_band_eV": {"HSE06": 4.69, "PBE0": 5.09, "r2SCAN": 3.69, "r2SCAN_in_the_large_cell": 3.67}, "below_conduction_band_in_HSE06_eV": 0.78}, {"transition": "(0/-1)", "above_valence_band_eV": {"HSE06": 3.8, "PBE0": 4.19, "r2SCAN": 2.91, "r2SCAN_in_the_large_cell": 2.91}, "below_conduction_band_in_HSE06_eV": 1.67}], "states": [{"method": "HSE06", "charge": 1, "stable_for_fermi_levels_eV": [0.0, 4.24], "net_spin_μB": 0, "structure": "One F lies on a 2-fold site of O, with 2 Ge at 1.87 to 1.91 Å.", "energy_eV": {"HSE06": -243.874}, "of_which_Kumagai_Oba_correction_eV": 0.269, "nearest_atoms": ["F 0.00 0.00 0.00", "Ge 0.71 -1.60 -0.66", "Ge -1.08 0.62 1.45"], "next_state_found": {"method": "HSE06", "higher_by_eV": {"HSE06": 0.04}, "net_spin_μB": 0, "structure": "One F lies on a 2-fold site of O, with 1 Ge at 1.72 Å. One Ge lies between the sites, with 4 O at 1.70 to 1.95 Å. A 4-fold site of Ge is empty, 1.82 Å from the F and 1.28 Å from the Ge. Those two atoms are 3.08 Å apart."}}, {"method": "HSE06", "charge": 0, "stable_for_fermi_levels_eV": null, "net_spin_μB": 1, "structure": "One F lies 0.64 Å from a 2-fold site of O, with 1 Ge at 1.73 Å. Its largest moments, in μB, are 0.49 on Ge and 0.10 on F.", "energy_eV": {"HSE06": -239.185}, "of_which_Kumagai_Oba_correction_eV": 0}, {"method": "HSE06", "charge": -1, "stable_for_fermi_levels_eV": [4.24, 5.47], "net_spin_μB": 0, "structure": "One F lies between the sites, with 1 Ge at 1.86 Å. A 2-fold site of O is empty, 1.45 Å from the F. Of the host's other atoms, these have drawn together: Ge–Ge from 3.16 to 2.49 Å.", "energy_eV": {"HSE06": -235.385}, "of_which_Kumagai_Oba_correction_eV": 0.258, "nearest_atoms": ["F -0.72 0.06 -0.05", "Ge 0.75 0.67 -1.00", "Ge 1.75 -1.13 0.38"], "next_state_found": {"method": "HSE06", "higher_by_eV": {"HSE06": 0.08}, "net_spin_μB": 0, "structure": "One F lies between the sites, with 2 Ge at 1.94 to 2.41 Å and 3 O at 2.47 to 2.51 Å. A 2-fold site of O is empty, 1.51 Å from the F. Of the host's other atoms, these have drawn together: Ge–Ge from 3.16 to 2.47 Å."}}, {"method": "HSE06", "charge": -2, "stable_for_fermi_levels_eV": null, "net_spin_μB": 1, "structure": "One F lies between the sites, with 1 Ge at 1.86 Å. A 2-fold site of O is empty, 1.67 Å from the F. Its largest moments, in μB, are 0.27 on Ge and 0.25 on Ge.", "energy_eV": {"HSE06": -228.768}, "of_which_Kumagai_Oba_correction_eV": 0.989}], "search": {"charges_tried": [-3, -2, -1, 0, 1], "r2SCAN_relaxations_in_the_small_cell": 308, "r2SCAN_relaxations_in_the_main_cell": 36, "HSE06_relaxations": 12}, "host_crystal": {"lattice": "relaxed in r²SCAN", "primitive_cell_Å": ["4.9865 0.0000 0.0000", "-2.4932 4.3184 0.0000", "0.0000 0.0000 5.6772"], "atoms_Å": ["Ge 2.2495 0.0000 1.8924", "Ge -1.1247 1.9481 3.7848", "Ge 1.3685 2.3703 0.0000", "O -1.2737 3.0090 2.4028", "O 0.5242 1.7109 4.2952", "O 0.7495 3.9169 0.5104", "O 3.2427 0.4015 3.2744", "O 1.2196 1.3094 1.3820", "O 3.0174 2.6075 5.1668"], "static_permittivity_in_r2SCAN_xx_yy_zz": [5.9, 5.9, 6.0], "supercells": {"small": {"atoms": 72, "nearest_image_Å": 10.3}, "main": {"atoms": 126, "nearest_image_Å": 12.4, "matrix": [[0, 1, -2], [2, -1, 0], [-3, -2, 0]], "k_point": [0.23, 0.353, -0.208]}, "large": {"atoms": 270, "nearest_image_Å": 16}}}, "notes_on_the_results": {"notes_with_values_in_HSE06_unless_they_name_another_method": ["In HSE06 the host traps a hole by itself, 0.03 eV from the band's edge, so a further one that a defect holds no more than 0.05 eV deeper isn't counted."]}, "run_times": ["search of many r²SCAN relaxations, four at a time, in the small cell, 5 runs (72 atoms): 928 to 1,526 s each on 16 vCPUs (AMD EPYC).", "r²SCAN relaxation, in the main cell, 37 runs: 32 to 240 s each on 8 vCPUs (AMD EPYC).", "HSE06 band edges, in the primitive cell (9 atoms): 16 s on 32 vCPUs (AMD EPYC).", "r²SCAN band edges, in the primitive cell, 2 runs (9 atoms): 5 to 15 s each on 32 vCPUs (AMD EPYC).", "HSE06 relaxation, in the main cell, 13 runs: 5 to 14 s each on one H100.", "r²SCAN relaxation, in the large cell, 4 runs: 4 to 10 s each on one H100.", "PBE0 relaxation, in the main cell, 4 runs: 5 to 7 s each on one H100.", "PBE0 band edges, in the primitive cell (9 atoms): 15 s on 32 vCPUs (AMD EPYC)."]}